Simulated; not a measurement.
{"material": "amorphous In₆₆Mg₂₉Ge₅ oxide", "nominal_atomic_percent": {"Ge": 2.1, "In": 27.73, "Mg": 12.18, "O": 57.98}, "how_its_cells_were_made": "The learned potential PET-MAD-S 1.6 cooled 6 melts of about 101 atoms (starting temperature 3200 to 3600 K) at 71 to 240 K/ps, with its pressure corrected to DFT's, to 45% of their starting temperature, and then to 300 K in a few ps. VASP, in r²SCAN+rVV10 without spin, then relaxed each glass's atoms and volume at 0 K. Springs kept the hot anions from pairing. So fast a quench leaves more disorder than a real glass has, and the composition may really crystallise or unmix.", "cell": "Number 5 of 6. One cell's values scatter about the glass's.", "atoms_in_the_cell": {"Ge": 2, "In": 28, "Mg": 12, "O": 58}, "structure": {"method": "A learned potential's quench, last relaxed in r²SCAN+rVV10 by our DFT code.", "cubic_cell_side_angstrom": 10.9, "positions_angstrom": {"Ge": [[5.35, 6.66, 4.65], [2.6, 9.9, 0.05]], "In": [[9.48, 3.79, 5.86], [7.96, 9.79, 9.57], [8.96, 9.34, 1.78], [6.57, 1.48, 5.69], [10.04, 6.72, 7.32], [3.53, 3.94, 5.57], [6.02, 3.97, 0.52], [5.12, 0.26, 8.65], [8.81, 5.8, 0.54], [5.15, 8.16, 7.32], [3.34, 0.17, 5.26], [8.74, 6.68, 4.4], [4.92, 6.63, 9.91], [3.78, 2.72, 2.78], [10.75, 8.04, 10.03], [0.46, 8.75, 4.97], [9.35, 0.81, 4.02], [2.98, 2.21, 10.79], [10.75, 0.71, 9.93], [9.6, 2.79, 1.44], [5.02, 3.62, 8.52], [6.04, 0.11, 1.03], [6.74, 3.86, 3.53], [0.63, 5.14, 3.19], [1.5, 4.91, 0.15], [1.69, 9.75, 7.64], [2.14, 6.11, 7.8], [6.73, 9.69, 4.07]], "Mg": [[7.66, 5.29, 8.37], [10.36, 1.15, 7.1], [3.63, 8.89, 2.94], [7.95, 2.02, 8.96], [1.15, 0.15, 2.33], [1.27, 2.2, 4.42], [9.03, 9.66, 6.87], [10.44, 3.95, 8.91], [6.12, 7.84, 1.59], [3.85, 5.98, 1.85], [0.79, 7.81, 2.07], [2.18, 2.48, 7.94]], "O": [[6.78, 0.7, 10.06], [1.13, 6.4, 9.68], [9.31, 5.55, 9.43], [7.77, 8.07, 3.07], [5.34, 0.09, 4.92], [1.08, 7.78, 6.97], [2.58, 2.01, 6.03], [0.07, 10.27, 6.34], [2.59, 1.07, 3.39], [6.78, 6.1, 0.59], [9.91, 9.97, 10.86], [2.13, 9.24, 1.63], [3.58, 7.46, 8.44], [4.19, 5.93, 5.7], [3.82, 1.9, 8.97], [9.62, 4.78, 3.99], [6.1, 6.41, 8.26], [4.26, 4.61, 10.33], [4.33, 7.49, 0.69], [3.71, 10.15, 7.24], [10.02, 7.51, 1.02], [1.34, 3.33, 9.63], [8.08, 10.74, 5.43], [4.62, 7.19, 3.18], [6.81, 5.74, 4.33], [7.76, 3.67, 1.69], [5.0, 4.44, 2.36], [1.06, 0.88, 8.29], [9.33, 2.85, 7.71], [7.23, 9.11, 0.48], [9.35, 8.35, 8.53], [5.94, 8.13, 5.42], [10.5, 4.68, 1.24], [7.86, 0.18, 2.54], [2.48, 9.31, 4.51], [0.38, 4.97, 7.2], [8.48, 5.52, 6.56], [4.92, 1.98, 1.09], [1.57, 9.25, 9.7], [9.55, 2.34, 10.35], [9.39, 8.06, 5.75], [5.09, 2.91, 4.59], [9.06, 0.24, 8.34], [0.12, 7.1, 3.75], [10.58, 9.89, 3.15], [6.15, 1.96, 7.61], [4.2, 10.38, 10.54], [1.91, 6.19, 1.82], [1.69, 0.57, 0.37], [2.35, 3.42, 1.39], [2.09, 3.97, 4.07], [10.78, 1.72, 2.68], [7.96, 2.61, 4.65], [3.25, 4.25, 7.6], [6.43, 9.58, 8.11], [5.34, 9.66, 2.43], [10.53, 2.0, 5.36], [6.88, 3.77, 9.46]]}}, "density": {"method": "The volume that VASP's r²SCAN+rVV10 gave after the learned potential's quench.", "known_error": "It was 4% from the measured density (root mean square) in 45 oxide glasses and dense films.", "g_per_cm3": 5.87}, "thermal_conductivity": {"method": "Calculated by the harmonic theory of Allen and Feldman, in r²SCAN+rVV10 without spin, by our plane-wave PAW DFT code. That relaxed the cell's atoms again at its volume, to 0.003 eV/Å, and found its force constants by perturbation theory, at 500 eV and Γ. They were interpolated to 4×4×4 wavevectors, with the long-ranged forces of the Born charges. A mode's diffusivity sums its couplings to the others by the heat flux, and we gave that sum's delta function a Gaussian's standard deviation of 1.1 meV, which is four spacings of the lower half of the modes. The modes have Bose–Einstein statistics, and the structure is frozen at every temperature. Anharmonicity, the long free paths of sound waves, any electrons' heat and a film's interfaces are left out.", "known_error": "It usually reads low, and it failed its check on films. For about 55 bulk oxide glasses at room temperature, it gave a median 0.8 of the measured value, and 0.65 to 1.1 for eight in ten. About a quarter of those were measured as diffusivities, which we multiplied by our own heat capacities. For 19 oxide and nitride films the median was 0.8 too, but that range was 0.5 to 1.6, and it predicted the changes between one laboratory's films no better than assuming none. In–Zn and In–Ga–Zn oxides read 0.45 to 0.75, and no oxide of Hf or Zr could be checked. Other temperatures are nearly unchecked, and the cold values can be much lower still, as Si₃N₄'s was at 100 K.", "at_300_k_w_per_m_k": 0.752, "along_x_y_and_z_at_300_k_w_per_m_k": [0.713, 0.77, 0.773], "by_temperature_w_per_m_k": {"100 K": 0.411, "150 K": 0.547, "200 K": 0.643, "250 K": 0.708, "300 K": 0.752, "400 K": 0.805, "500 K": 0.833, "600 K": 0.85}}, "dielectric_response": {"method": "Perturbation theory in r²SCAN+rVV10 by our DFT code, on a shifted 2×2×2 mesh, with the ions' part from the harmonic modes at Γ. One soft mode can dominate that part in a cell.", "known_error": "These weren't themselves checked against measurements. In 356 oxide cells both constants were a median 2% above those of a method in VASP, whose static constant erred by about 25% against measured oxides. That one was 1.6 to 1.8 times too high for five of nine films with much La or Zr, and only 0.4 to 0.6 of the four highest measured constants, those of Nb₂O₅, SrTa₂O₆, LaLuO₃ and a bismuth borate.", "electronic_dielectric_constant": 4.03, "static_dielectric_constant": 15.0, "mean_born_charges_e": {"Ge": 3.32, "In": 3.14, "Mg": 2.08, "O": -2.06}}, "notes_on_the_results": {"remarks": ["1 of the 6 melts showed Bragg peaks at first, and ended amorphous only when cooled again, faster."]}, "run_times": ["r²SCAN+rVV10 relaxation, perturbation theory with a field and Allen–Feldman sums in our DFT code (100 atoms): 657 s on 16 vCPUs (AMD EPYC)."]}